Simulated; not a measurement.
{"material": "amorphous SiO₂/largely crystalline HfO₂ with an oxide layer of 50% Gd and 50% Tm", "family": "dipole layers between amorphous silica and largely crystalline hafnia", "design": {"dopant": "Tm", "codopant": "Gd", "share": 50}, "added_cations_1e14_per_cm2": {"Gd": 3.63, "Tm": 3.63}, "method": "Learned potentials made this structure. NEP89 quenched the two films, and PET-MAD relaxed them, and then, with every mass set to 25 u, melted the middle of the stack at 5000 K, held it at 3200 K for 4.5 ps, cooled it to 1400 K in 9 ps and then to 100 K, and relaxed it. r²SCAN in VASP at 420 eV (PAW, Γ point, dipole correction) then relaxed it for up to 12 steps, towards 0.12 eV/Å. Atoms tagged 0 stayed where the potentials put them, and those tagged 2 moved as one body. A threshold shift is the vacuum step of a blank, which is the same stack with a layer of HfO₂, less this stack's. The learned potential is poor for open 4f shells, so it melted Y in place of Gd, and only the DFT relaxation tells the two apart. There Gd is trivalent, with its 4f electrons held in the core, so their levels are left out of the gap. The learned potential is poor for open 4f shells, so it melted Lu in place of Tm, and only the DFT relaxation tells the two apart. There Tm is trivalent, with its 4f electrons held in the core, so their levels are left out of the gap. Our DFT code has no PAW file of Eu, Gd or Yb with 4f in the core, so VASP calculated these cells. The undoped ones are our DFT code's.", "check_against_measurements": "This method missed its check: for six elements, differences between mean shifts were 0.32 V off, where 0.25 was allowed and predicting no change gives 0.44. That supports a large change's direction, and not its size. The other quantities are unchecked. Measured with Gd alone, in other stacks: about −0.35 V from a cap of unknown dose, though +0.11 V without the gate's silicon overlayer (Caraveo-Frescas et al., Applied Physics Letters, 2012). No measured shift was compared for Tm.", "limits": "There is no silicon channel, gate metal or fixed charge, and the layer was put at the interface by hand. The potentials have no explicit long-range electrostatics. PET-MAD's energies favour large dipoles more than r²SCAN's do, so it probably exaggerates differences between layers. The slab's free faces can set its gap. The melt's height is fixed by an assumed volume for each oxide, which the added thickness mostly repeats.", "note": "This is one small glass. Its step scatters from glass to glass by 0.6 to 1.2 V, depending on the layer, so only the mean of many is a prediction. A state's shares are of its weight inside VASP's PAW spheres, and another division would give other shares.", "caution": "Some of these results are doubtful; see the notes after them.", "zero_of_the_shifts": "The blank only adds HfO₂ to HfO₂, which should shift nothing, yet its vacuum step lies 0.26 ± 0.05 V from that of the stack with no layer, for an unknown cause. So the zero of these shifts is unsure by about that much, and those from the blank were mostly more negative than the measured ones.", "threshold_shift_of_all_cells_V": {"mean": -0.281, "standard_error": 0.082, "cells": 128, "mean_from_the_stack_with_no_layer": -0.016}, "r2SCAN": {"vacuum_step_hafnia_less_silica_eV": -1.173, "slab_gap_eV": 4.078, "highest_filled_state_shares": {"O": 0.9, "Si": 0.0, "Hf": 0.01, "Gd": 0.04, "Tm": 0.05}, "lowest_empty_state_shares": {"O": 0.15, "Si": 0.0, "Hf": 0.85, "Gd": 0.0, "Tm": 0.0}, "threshold_shift_V": -0.42, "largest_force_left_eV_per_angstrom": 0.236, "dopants": {"Gd": {"effective_coordination_number": 4.67, "oxygen_bond_angstrom": 2.237, "share_of_its_oxygens_on_Si": 0.31, "share_of_its_oxygens_on_Hf": 0.62}, "Tm": {"effective_coordination_number": 4.87, "oxygen_bond_angstrom": 2.177, "share_of_its_oxygens_on_Si": 0.2, "share_of_its_oxygens_on_Hf": 0.8}}, "Si_O_Si_bridges": 44, "oxygens_on_one_Si": 8, "O_O_bonds": 0}, "structure_from_the_learned_potentials": {"cell_angstrom": [10.5, 10.5, 29.0], "elements": "O O O Si O O Si O O Si Si Si O O Si Si O Si O Si O Si Si Si O O Si O Si O O O Si Si O O Si O O Si O O Si O O O O O O O O O O Si O Si Si O O Si O O O O O O O O Si O O O O O O O Hf Hf Hf Hf Hf Hf O Hf O Hf O O O O Hf O Hf O O O Hf O O Hf O O O O O O Hf Hf O O O O Hf Hf O O O O O O O O O O Hf O O O O O Hf Hf Hf Hf O Hf O Hf O O O O O Hf O O Gd O Tm Tm Gd Tm Gd Gd O O O Tm O O O O O O", "tags": "10010000100000111011110111110010001010000100001011110011000110000111010121122221211111121222112222112211111121212121211121222121221122221212122111111111111111111111", "positions_angstrom": [[1.894, 0.001, 13.067], [1.394, 6.51, 7.321], [8.62, 4.161, 5.063], [0.897, 7.36, 11.046], [8.257, 10.079, 8.603], [5.277, 7.773, 5.535], [3.845, 8.242, 6.103], [9.301, 0.424, 6.502], [5.482, 7.977, 10.157], [4.896, 7.31, 8.814], [1.675, 0.043, 8.689], [8.517, 4.153, 8.191], [9.757, 8.275, 7.235], [2.667, 0.768, 7.652], [7.585, 0.731, 9.657], [9.053, 2.208, 11.907], [4.991, 2.019, 12.165], [6.628, 7.547, 6.389], [3.975, 6.061, 9.48], [2.476, 10.019, 11.642], [4.077, 2.272, 9.812], [5.841, 7.228, 11.592], [4.367, 3.67, 6.106], [5.464, 0.434, 11.945], [8.803, 1.232, 10.6], [10.236, 7.57, 12.18], [7.281, 4.57, 10.94], [2.008, 8.506, 11.273], [2.022, 5.938, 5.938], [6.277, 7.185, 7.956], [7.0, 6.059, 11.471], [3.202, 4.806, 5.972], [3.911, 0.792, 6.641], [8.727, 9.536, 7.153], [6.685, 2.034, 9.182], [3.847, 7.892, 7.707], [10.244, 7.094, 13.824], [3.892, 2.138, 5.683], [4.679, 3.568, 7.695], [0.535, 7.675, 8.041], [0.061, 2.708, 6.232], [7.952, 3.465, 11.91], [7.195, 4.681, 5.734], [7.486, 8.92, 6.321], [1.434, 8.998, 8.285], [0.747, 5.16, 5.221], [8.685, 7.283, 14.245], [3.81, 9.864, 5.86], [0.174, 7.262, 9.583], [6.546, 0.06, 10.764], [6.412, 8.281, 12.591], [4.11, 10.081, 11.763], [7.202, 4.192, 7.272], [10.064, 4.243, 5.883], [5.78, 4.044, 10.577], [3.412, 5.749, 11.004], [5.148, 2.332, 8.624], [7.341, 6.294, 5.672], [0.371, 0.977, 8.488], [4.552, 3.131, 11.1], [2.084, 0.269, 10.241], [2.702, 7.331, 5.349], [9.688, 4.899, 7.334], [8.979, 2.593, 8.308], [5.714, 4.137, 5.256], [1.82, 6.021, 11.186], [3.396, 4.167, 11.532], [8.23, 4.755, 9.634], [9.943, 1.676, 7.356], [4.415, 6.522, 12.013], [5.21, 1.019, 7.637], [6.206, 0.238, 13.355], [10.017, 0.817, 23.937], [3.024, 9.323, 20.198], [6.608, 9.659, 20.25], [1.267, 3.21, 21.921], [3.02, 4.627, 22.402], [1.267, 1.965, 23.508], [8.273, 7.209, 23.512], [6.605, 5.556, 18.495], [6.519, 4.628, 22.401], [8.312, 2.979, 19.771], [10.465, 0.77, 16.295], [10.041, 5.685, 18.742], [3.237, 6.452, 16.196], [1.132, 8.301, 19.8], [0.978, 4.169, 17.981], [8.279, 8.459, 21.929], [6.551, 4.362, 20.288], [1.269, 5.738, 22.121], [10.02, 9.874, 22.415], [1.271, 8.459, 21.928], [10.032, 0.4, 18.471], [1.311, 6.699, 18.618], [10.023, 8.506, 23.891], [3.019, 8.508, 23.885], [8.268, 1.962, 23.507], [3.017, 3.26, 23.877], [10.057, 1.826, 19.977], [6.545, 0.59, 18.298], [10.018, 3.258, 23.882], [4.768, 0.489, 22.118], [6.495, 1.072, 16.325], [4.034, 7.135, 18.673], [8.563, 6.952, 18.049], [5.051, 9.507, 18.17], [1.372, 2.942, 19.838], [0.784, 2.705, 16.472], [4.77, 5.742, 22.114], [8.253, 9.61, 18.124], [6.516, 3.259, 23.872], [6.57, 7.097, 19.833], [3.017, 9.876, 22.411], [4.95, 8.394, 19.869], [3.024, 6.065, 23.93], [9.912, 7.111, 20.188], [8.271, 0.486, 22.122], [10.067, 4.371, 20.279], [9.965, 9.637, 20.211], [1.342, 1.621, 18.195], [3.018, 0.819, 23.933], [2.135, 2.763, 15.149], [1.266, 0.487, 22.124], [4.766, 3.215, 21.918], [6.518, 9.876, 22.41], [2.943, 4.352, 20.14], [6.52, 6.065, 23.929], [8.313, 4.424, 18.315], [8.274, 3.21, 21.92], [8.271, 5.738, 22.118], [8.271, 8.303, 19.74], [4.749, 2.993, 19.748], [4.767, 1.965, 23.502], [4.772, 7.212, 23.508], [10.019, 6.064, 23.934], [10.02, 4.625, 22.406], [0.008, 2.834, 11.985], [1.27, 7.21, 23.513], [9.924, 3.208, 15.164], [6.521, 8.507, 23.882], [6.106, 6.702, 16.93], [4.77, 8.464, 21.926], [6.516, 0.819, 23.931], [4.408, 7.88, 16.679], [4.716, 1.592, 18.225], [3.19, 9.786, 16.175], [7.778, 8.043, 16.094], [8.422, 9.823, 15.053], [3.05, 0.263, 18.464], [1.351, 9.978, 15.056], [8.473, 1.419, 15.353], [2.965, 5.424, 17.976], [8.117, 9.422, 13.011], [4.986, 0.209, 15.134], [8.759, 1.21, 13.159], [0.584, 8.184, 14.665], [0.385, 5.648, 13.882], [0.91, 3.739, 13.574], [1.098, 9.528, 18.25], [3.018, 1.79, 20.104], [6.586, 1.885, 19.875], [5.73, 8.789, 15.47], [8.426, 1.691, 18.044], [4.929, 4.395, 18.258]]}, "structure_after_r2SCAN": {"cell_angstrom": [10.5, 10.5, 29.0], "elements": "O O O Si O O Si O O Si Si Si O O Si Si O Si O Si O Si Si Si O O Si O Si O O O Si Si O O Si O O Si O O Si O O O O O O O O O O Si O Si Si O O Si O O O O O O O O Si O O O O O O O Hf Hf Hf Hf Hf Hf O Hf O Hf O O O O Hf O Hf O O O Hf O O Hf O O O O O O Hf Hf O O O O Hf Hf O O O O O O O O O O Hf O O O O O Hf Hf Hf Hf O Hf O Hf O O O O O Hf O O Gd O Tm Tm Gd Tm Gd Gd O O O Tm O O O O O O", "tags": "10010000100000111011110111110010001010000100001011110011000110000111010121122221211111121222112222112211111121212121211121222121221122221212122111111111111111111111", "positions_angstrom": [[1.835, -0.113, 13.024], [1.394, 6.51, 7.321], [8.62, 4.161, 5.063], [0.969, 7.344, 11.014], [8.257, 10.079, 8.603], [5.277, 7.773, 5.535], [3.845, 8.242, 6.103], [9.301, 0.424, 6.502], [5.469, 7.995, 10.153], [4.896, 7.31, 8.814], [1.675, 0.043, 8.689], [8.517, 4.153, 8.191], [9.757, 8.275, 7.235], [2.667, 0.768, 7.652], [7.581, 0.753, 9.624], [9.17, 2.236, 11.81], [4.977, 1.982, 12.197], [6.628, 7.547, 6.389], [4.013, 6.036, 9.486], [2.518, 9.969, 11.624], [4.099, 2.287, 9.832], [5.879, 7.255, 11.584], [4.367, 3.67, 6.106], [5.517, 0.412, 11.944], [8.812, 1.239, 10.544], [10.345, 7.635, 12.163], [7.326, 4.585, 10.957], [2.13, 8.451, 11.178], [2.022, 5.938, 5.938], [6.277, 7.185, 7.956], [7.03, 6.08, 11.462], [3.202, 4.806, 5.972], [3.911, 0.792, 6.641], [8.727, 9.536, 7.153], [6.694, 2.068, 9.154], [3.847, 7.892, 7.707], [10.319, 7.022, 13.765], [3.892, 2.138, 5.683], [4.679, 3.568, 7.695], [0.535, 7.675, 8.041], [0.061, 2.708, 6.232], [8.066, 3.489, 11.887], [7.195, 4.681, 5.734], [7.486, 8.92, 6.321], [1.434, 8.998, 8.285], [0.747, 5.16, 5.221], [8.753, 7.221, 14.129], [3.81, 9.864, 5.86], [0.192, 7.246, 9.581], [6.514, 0.082, 10.692], [6.479, 8.336, 12.536], [4.142, 10.066, 11.841], [7.202, 4.192, 7.272], [10.064, 4.243, 5.883], [5.822, 4.025, 10.657], [3.459, 5.742, 11.018], [5.148, 2.332, 8.624], [7.341, 6.294, 5.672], [0.371, 0.977, 8.488], [4.585, 3.114, 11.138], [2.127, 0.248, 10.235], [2.702, 7.331, 5.349], [9.688, 4.899, 7.334], [8.979, 2.593, 8.308], [5.714, 4.137, 5.256], [1.861, 5.987, 11.171], [3.425, 4.157, 11.586], [8.227, 4.777, 9.62], [9.943, 1.676, 7.356], [4.463, 6.524, 12.02], [5.21, 1.019, 7.637], [6.362, 0.288, 13.302], [10.198, 0.838, 23.733], [3.19, 9.355, 20.014], [6.782, 9.686, 20.062], [1.449, 3.232, 21.717], [3.201, 4.649, 22.198], [1.448, 1.986, 23.304], [8.454, 7.231, 23.308], [6.79, 5.575, 18.318], [6.701, 4.65, 22.197], [8.484, 3.006, 19.591], [10.617, 0.817, 16.191], [10.213, 5.705, 18.56], [3.442, 6.462, 16.002], [1.3, 8.32, 19.602], [1.161, 4.189, 17.784], [8.46, 8.48, 21.725], [6.746, 4.403, 20.097], [1.45, 5.759, 21.917], [10.201, 9.895, 22.211], [1.452, 8.481, 21.724], [10.206, 0.442, 18.328], [1.469, 6.72, 18.432], [10.204, 8.527, 23.687], [3.2, 8.529, 23.681], [8.45, 1.984, 23.303], [3.198, 3.282, 23.673], [10.248, 1.87, 19.808], [6.729, 0.59, 18.188], [10.199, 3.28, 23.678], [4.949, 0.511, 21.914], [6.707, 1.022, 16.221], [4.153, 7.183, 18.503], [8.709, 6.949, 17.908], [5.231, 9.523, 18.002], [1.554, 2.978, 19.65], [1.019, 2.71, 16.282], [4.952, 5.763, 21.91], [8.438, 9.62, 17.97], [6.698, 3.28, 23.668], [6.73, 7.133, 19.639], [3.198, 9.897, 22.207], [5.12, 8.408, 19.678], [3.205, 6.086, 23.726], [10.091, 7.138, 19.994], [8.452, 0.507, 21.918], [10.25, 4.404, 20.084], [10.149, 9.657, 20.031], [1.521, 1.646, 18.035], [3.2, 0.841, 23.729], [2.395, 2.722, 14.984], [1.448, 0.509, 21.92], [4.947, 3.237, 21.714], [6.699, 9.898, 22.206], [3.119, 4.392, 19.956], [6.702, 6.087, 23.725], [8.491, 4.429, 18.129], [8.456, 3.232, 21.716], [8.452, 5.76, 21.914], [8.445, 8.311, 19.566], [4.925, 3.014, 19.557], [4.948, 1.987, 23.298], [4.953, 7.233, 23.304], [10.2, 6.085, 23.73], [10.201, 4.646, 22.202], [0.14, 2.84, 11.8], [1.452, 7.232, 23.309], [10.199, 3.189, 14.956], [6.703, 8.529, 23.678], [6.245, 6.741, 16.802], [4.951, 8.485, 21.722], [6.697, 0.84, 23.727], [4.568, 7.911, 16.514], [4.909, 1.606, 18.043], [3.304, 9.765, 16.073], [7.927, 8.086, 15.969], [8.752, 9.832, 14.886], [3.223, 0.279, 18.291], [1.37, 9.852, 15.05], [8.638, 1.475, 15.203], [3.135, 5.442, 17.786], [8.289, 9.425, 12.855], [5.068, 0.337, 15.073], [8.942, 1.214, 13.041], [0.669, 7.996, 14.73], [0.456, 5.575, 13.694], [1.198, 3.728, 13.326], [1.244, 9.538, 18.05], [3.202, 1.843, 19.91], [6.747, 1.929, 19.72], [5.882, 8.885, 15.348], [8.579, 1.688, 17.938], [5.116, 4.416, 18.083]]}, "notes_on_the_results": {"known_limit": "Where our DFT code holds a lanthanide's 4f shell in the core, it uses pslibrary's PAW files with an added f projector. That projector was set by agreement with VASP, so a repeat in VASP isn't wholly independent. "}, "run_times": ["melt and quench of 2 cells with the learned potential PET-MAD, 64 runs (164 atoms): 3,252 to 5,712 s each on 4 vCPUs (AMD EPYC, Intel Xeon).", "r²SCAN relaxation in VASP, 128 runs (164 atoms): 1,380 to 11,804 s each on 16 vCPUs (AMD EPYC, Intel Xeon).", "HSE06 single point in VASP, 4 runs (164 atoms): 1,364 to 2,276 s each on 16 vCPUs (AMD EPYC)."]}